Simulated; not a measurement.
{"series": "S adatoms on metals' bcc (211) faces", "what_changes": "the substrate's metal", "about": "These values are gathered from the members' own records, and the series may have further members that aren't given here. A pair of members is compared in the methods that have both. The methods disagree on it if two put it in opposite orders, each by more than any stated margin, and it's otherwise too close to tell if one is within that margin. Signs are counted likewise. A percentage is null where the mean size is within the margin. Agreement between methods doesn't show that they're right.", "quantities": [{"quantity": "barrier for hopping, in the easiest direction, in eV", "methods_and_checks": ["Plane-wave PAW in the DFT code. Sites and paths were searched on a learned potential that was corrected to each member's first method, and were converged in every semilocal one, while any hybrid's values are single points. A barrier for hopping is the highest saddle on the lowest route that was found from the adatom's lowest site to a copy of it, less that site's energy. On flat faces, mostly of metals, r²SCAN+rVV10's barriers have a median error of 26% against 87 measurements, which misses our mark of 20%."], "members": [{"member": "Mo(211)", "note": "Its own record lists a doubt.", "r²SCAN+rVV10": 0.321, "PBEsol": 0.355, "RPBE": 0.232}, {"member": "W(211)", "note": "Its own record lists a doubt.", "PBEsol": 0.263, "r²SCAN+rVV10": 0.3, "RPBE": 0.427}], "agreement": {"margin": 0.02, "all methods": {"on_each_member's_sign": {"agree": 2, "disagree": 0}, "on_each_pair's_order": {"agree": 0, "disagree": 1}}, "PBEsol against r²SCAN+rVV10": {"on_each_member's_sign": {"agree": 2, "disagree": 0}, "on_each_pair's_order": {"agree": 1, "disagree": 0}, "mean_difference": -0.0015, "mean_absolute_difference_as_percent_of_the_mean_size": 11.4, "mean_absolute_difference_in_changes_between_members_as_percent_of_their_mean_size": 338.1}, "RPBE against r²SCAN+rVV10": {"on_each_member's_sign": {"agree": 2, "disagree": 0}, "on_each_pair's_order": {"agree": 0, "disagree": 1}, "mean_difference": 0.019, "mean_absolute_difference_as_percent_of_the_mean_size": 34.8, "mean_absolute_difference_in_changes_between_members_as_percent_of_their_mean_size": 1028.6}}}, {"quantity": "barrier for hopping, in any other direction, in eV", "methods_and_checks": ["Plane-wave PAW in the DFT code. Sites and paths were searched on a learned potential that was corrected to each member's first method, and were converged in every semilocal one, while any hybrid's values are single points. A barrier for hopping is the highest saddle on the lowest route that was found from the adatom's lowest site to a copy of it, less that site's energy. On flat faces, mostly of metals, r²SCAN+rVV10's barriers have a median error of 26% against 87 measurements, which misses our mark of 20%."], "members": [{"member": "Mo(211)", "note": "Its own record lists a doubt.", "r²SCAN+rVV10": 0.375, "PBEsol": 0.425, "RPBE": 0.359}, {"member": "W(211)", "note": "Its own record lists a doubt.", "PBEsol": 0.376, "r²SCAN+rVV10": 0.46, "RPBE": 0.519}], "agreement": {"margin": 0.02, "all methods": {"on_each_member's_sign": {"agree": 2, "disagree": 0}, "on_each_pair's_order": {"agree": 0, "disagree": 1}}, "PBEsol against r²SCAN+rVV10": {"on_each_member's_sign": {"agree": 2, "disagree": 0}, "on_each_pair's_order": {"agree": 0, "disagree": 1}, "mean_difference": -0.017, "mean_absolute_difference_as_percent_of_the_mean_size": 16.0, "mean_absolute_difference_in_changes_between_members_as_percent_of_their_mean_size": 157.6}, "RPBE against r²SCAN+rVV10": {"on_each_member's_sign": {"agree": 2, "disagree": 0}, "on_each_pair's_order": {"agree": 1, "disagree": 0}, "mean_difference": 0.0215, "mean_absolute_difference_as_percent_of_the_mean_size": 9.0, "mean_absolute_difference_in_changes_between_members_as_percent_of_their_mean_size": 88.2}}}, {"quantity": "adsorption energy, in eV", "methods_and_checks": ["Plane-wave PAW in the DFT code. Sites and paths were searched on a learned potential that was corrected to each member's first method, and were converged in every semilocal one, while any hybrid's values are single points. An adsorption energy is from the clean slab and the free atom, and is negative where the atom binds. Against 26 measured adsorption energies of metal atoms, nearly all on metals, r²SCAN+rVV10's median error is 26% (0.53 eV; always guessing the measured median gives 15%), and it binds too strongly in 21. That misses our mark of 10%."], "members": [{"member": "Mo(211)", "note": "Its own record lists a doubt.", "r²SCAN+rVV10": -6.233, "PBEsol": -6.458, "RPBE": -5.521}, {"member": "W(211)", "note": "Its own record lists a doubt.", "PBEsol": -6.432, "r²SCAN+rVV10": -6.251, "RPBE": -5.616}], "agreement": {"margin": 0.02, "all methods": {"on_each_member's_sign": {"agree": 2, "disagree": 0}, "on_each_pair's_order": {"agree": 0, "disagree": 1}}, "PBEsol against r²SCAN+rVV10": {"on_each_member's_sign": {"agree": 2, "disagree": 0}, "on_each_pair's_order": {"agree": 0, "disagree": 0, "too_close_to_tell": 1}, "mean_difference": -0.203, "mean_absolute_difference_as_percent_of_the_mean_size": 3.3, "mean_absolute_difference_in_changes_between_members_as_percent_of_their_mean_size": null}, "RPBE against r²SCAN+rVV10": {"on_each_member's_sign": {"agree": 2, "disagree": 0}, "on_each_pair's_order": {"agree": 0, "disagree": 0, "too_close_to_tell": 1}, "mean_difference": 0.674, "mean_absolute_difference_as_percent_of_the_mean_size": 10.8, "mean_absolute_difference_in_changes_between_members_as_percent_of_their_mean_size": null}}}]}